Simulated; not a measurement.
{"formula": "KYbAsO4", "space_group": "R-3", "property": "relaxed structure and formation energy", "method": {"name": "r²SCAN", "program": "dft", "known_error": "On oxides and halides in our tests, it missed measured formation enthalpies by 0.07 eV per atom and volumes by 1% on average. Its competing phases and elements may have used any of our builds. Put on one zero, their energies agreed within 0.13 meV per atom in nine of ten, but about one magnetic run in fifty ended in another state."}, "notes": ["A learned potential took the relaxation's first steps, and DFT finished it. No distortion of lower symmetry was looked for, except any that an order of spins or orbitals brings, so the crystal may be unstable against one.", "The values with spin–orbit coupling rest on a further run, with no atom moved. All the others leave it out.", "The hull is built from a list of measured and predicted phases of these elements, in the same method. Most of those were relaxed by a learned potential and then loosely by DFT, which in a few left the potential's cell as it was.", "A label such as O1 counts that element's sites, in the structure's order.", "The formation energy is relative to bcc K, fcc Yb, black As (not its usual form) and O₂ molecules.", "Our list of phases has no other structure of this formula, so none was compared.", "r²SCAN binds trivalent Yb too weakly, by about 0.6 eV for each Yb atom beyond its usual error, and divalent YbCl₂ by 0.4, in our tests against measurement."], "caution": "Some of these results are doubtful; see the notes after them.", "values": {"formation_energy_eV_per_atom": -2.207, "energy_above_hull_meV_per_atom": 159, "cohesive_energy_eV_per_atom": 4.65, "band_gap_eV": 0.0, "states_at_fermi_level_per_eV_per_atom": null, "unenhanced_sommerfeld_coefficient_mJ_per_K2_per_mol_of_atoms": null, "density_g_per_cm3": 4.65, "volume_Å3_per_atom": 17.9, "magnetic_order": "none", "formation_energy_with_spin_orbit_eV_per_atom": -2.199, "band_gap_with_spin_orbit_eV": 0.0, "states_at_fermi_level_with_spin_orbit_per_eV_per_atom": null, "dimensions_of_bonding": 3, "is_polar": false, "nearest_neighbours_Å": {"As–O": 1.67, "Yb–O": 2.31, "K–O": 2.59}, "neighbours": {"K": "7 O (1 at 2.59, 3 at 2.87 and 3 at 3.16 Å)", "Yb": "6 O (3 at 2.31 and 3 at 2.40 Å) [YbO₆ octahedron, angles 82 to 101°]", "As": "4 O (1 at 1.67 and 3 at 1.72 Å) [AsO₄ tetrahedron]", "O1": "1 As at 1.67 Å and 4 K (1 at 2.59 and 3 at 3.16 Å)", "O2": "1 As at 1.72 Å, 2 Yb at 2.31 and 2.40 Å and 1 K at 2.87 Å"}, "shortest_distances_of_other_pairs_Å": {"Yb–Yb": 3.2, "K–Yb": 3.78}, "lowest_mixture_of_other_formulas": [{"formula": "K3Yb(AsO4)2", "space_group": "P2_1/m", "share_of_atoms": 0.667, "formation_energy_eV_per_atom": -2.147, "structure_is_by_analogy": true}, {"formula": "Yb2O3", "space_group": "Ia-3", "share_of_atoms": 0.191, "formation_energy_eV_per_atom": -3.469, "structure_is_from": "the Materials Project"}, {"formula": "YbAsO4", "space_group": "I4_1/amd", "share_of_atoms": 0.114, "formation_energy_eV_per_atom": -2.401, "structure_is_from": "the Materials Project"}, {"formula": "As", "share_of_atoms": 0.029}], "energy_above_that_mixture_meV_per_atom": 159}, "structure": {"cell": {"a": 5.47, "c": 29.022}, "sites": [["K", "6c", 0, 0, 0.212], ["Yb", "6c", 0, 0, 0.3422], ["As", "6c", 0, 0, 0.0653], ["O", "6c", 0, 0, 0.1227], ["O", "18f", 0.0233, 0.387, 0.6216]], "relaxed_in": "r²SCAN", "before_relaxation": {"source": "a calculated one from the Open Quantum Materials Database", "space_group": "R-3", "cell": {"a": 5.31, "c": 28.785}, "sites": [["K", "6c", 0, 0, 0.2118], ["Yb", "6c", 0, 0, 0.3396], ["As", "6c", 0, 0, 0.0666], ["O", "6c", 0, 0, 0.1251], ["O", "18f", 0.0163, 0.3747, 0.6207]]}}, "notes_on_the_results": {"notes": ["Through its 6 O, Yb shares edges with 3 Yb, and corners with 6 As. Through its 4 O, As shares corners with 6 Yb. That count leaves out K.", "No moments survive from a start with parallel spins.", "Any gap is under 0.05 eV, as the valence and conduction bands touch or nearly do. r²SCAN puts ytterbium's filled 4f states too high, which often closes a gap. In that functional the crystal's electrons nearly fill whole bands, so the real one may well be a semiconductor.", "With spin–orbit coupling it has no gap, as the valence and conduction bands touch. Without it there is none, as they touch.", "No value is given for the states at the Fermi level or the Sommerfeld coefficient, since the states vary too steeply with energy there for an average to describe them."]}, "run_times": {"relaxation_and_ground_state": ["The learned potential PET-MAD, first guess at the structure, which DFT may not use (14 atoms): 12 s on 4 vCPUs (AMD EPYC).", "r²SCAN single point, 3 runs (14 atoms): from 16 s (81 k-points, light settings) to 35 s (81 k-points, spin-polarised, light settings) on 4 vCPUs (Intel Xeon), summing to 78 s.", "r²SCAN single point (14 atoms, 392 k-points): 14 s on 16 vCPUs (Intel Xeon).", "r²SCAN relaxation (14 atoms, 196 k-points, 6 steps): 18 s on 16 vCPUs (Intel Xeon).", "r²SCAN single point with band energies, 2 runs (14 atoms, 196 k-points): 21 s (bands at 63 k-points) and 26 s (bands at 148 k-points) on 16 vCPUs (Intel Xeon).", "r²SCAN single point with density of states (14 atoms, 81 k-points, 648-point k-mesh for the density of states): 14 s on 16 vCPUs (Intel Xeon).", "r²SCAN+SOC single point with density of states (14 atoms, 81 k-points, 648-point k-mesh for the density of states): 3.0 min on 16 vCPUs (Intel Xeon).", "r²SCAN+SOC single point with band energies (14 atoms, 81 k-points, bands at 12 k-points): 14 s on 16 vCPUs (Intel Xeon).", "Together these used 83 vCPU-minutes."]}}